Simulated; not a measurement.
{"formula": "Ag3TaS4", "space_group": "P-43m", "property": "point defect", "of": {"defect": "interstitial Ag"}, "method": {"name": "r²SCAN+rVV10 supercell at one k-point, searched from several starting structures in PBEsol, corrected for its size, and set against HSE06's band edges", "program": "VASP 6.6.1, with our DFT code for the band edges and the permittivity, and pydefect 0.10.1 for the correction"}, "notes": ["Charges from +3 to −1 were calculated, in a supercell of 48 atoms whose images lie 10.4 Å apart. There, at one mean-value k-point, away from Γ, VASP relaxed nine defect structures with PBEsol, and then, with r²SCAN+rVV10, the best at each charge that the defect held. A relaxation stops, often at its first step in the second functional, once it is predicted to gain under 4 meV more in the first or 8 meV in the second, and that gain is counted. One that runs out of steps may have up to 50 meV left. The size correction (after Kumagai and Oba) uses a static permittivity of 4.9.", "Where Ag has a partly filled d or f shell, its levels are less sure, since r²SCAN misplaces such a shell.", "The remaining notes are on the crystal's structure and ground state.", "r²SCAN+rVV10 puts Cu's and Ag's filled d levels too high, so such a compound's gap is typically 0.6 to 1.1 eV too narrow, and can close."], "caution": "Some of these results are doubtful; see the notes after them.", "values": {"host_band_gap_eV": 2.78, "stable_charges": [1, 0], "further_charges_may_be_stable": true, "transition_levels": [{"charges": "+1/0", "above_valence_band_eV": 1.83, "below_conduction_band_eV": 0.95}], "formation_energy_with_fermi_level_at_valence_band_top_eV": {"+1": -0.2, "0": 1.63}, "formation_energy_with_fermi_level_in_mid_gap_eV": 1.19, "growth_for_these_energies": {"favours_the_defect": "most", "chemical_potentials_from_elements_at_0_K_eV": {"Ag": 0.0}, "in_equilibrium_with": ["the phases into which the crystal would decompose, in its place", "elemental Ag"]}, "opposite_growth": {"chemical_potentials_from_elements_at_0_K_eV": {"Ag": -0.12}, "in_equilibrium_with": ["the phases into which the crystal would decompose, in its place", "solid Ag₂S from the Materials Project", "solid AgS₂ (structure by analogy)"], "adds_to_formation_energy_eV": 0.12}, "unpaired_electrons": {"+1": 0, "0": 1}, "capture_of_a_carrier": {"charge_before": 0, "captures": "hole", "zero_phonon_line_eV": 1.83, "relaxation_energy_eV": 0.07, "mean_phonon_energy_meV": null, "huang_rhys_factor": null, "classical_barrier_to_nonradiative_capture_eV": null, "emission_peak_if_radiative_eV": 1.76, "emission_width_at_300_K_eV": 0.15}}, "structure": {"cell": {"a": 6.015}, "sites": [["Ag", "3c", 0, 0.5, 0.5], ["Ta", "1b", 0.5, 0.5, 0.5], ["S", "4e", 0.2762, 0.2762, 0.2762]], "relaxed_in": "r²SCAN+rVV10", "starting_structure": "a calculated one, made by putting other elements into a structure from the Materials Project or the Crystallography Open Database and relaxing it with the learned potential PET-OMat"}, "ground_state": {"method": "r²SCAN+rVV10", "program": "our DFT code", "energy_above_hull_meV_per_atom": 34, "magnetic_order": "none"}, "notes_on_the_results": {"notes": ["Aligned by the mean electrostatic potential, HSE06's valence-band top lies 0.41 eV below r²SCAN+rVV10's, and its conduction-band bottom 0.36 eV above r²SCAN+rVV10's, whose gap is 2.01 eV with the supercell's settings. These values leave out spin–orbit coupling, which narrows the ground state's gap by 0.05 eV. Unless it is said below, a deep level stays put while those edges move, so its depth changes by that edge's shift.", "At a charge of +1, it has 3 S at 2.72 to 2.75 Å and 3 Ag at 2.92 Å. At a charge of 0, with one unpaired electron and 51% of the atoms' spin on one Ag and three Ta, it has 3 S at 2.79 Å and 3 Ag at 2.89 Å. At a charge of −1, it has 6 S at 2.84 to 3.45 Å, 3 Ag at 2.86 Å and 1 Ta at 3.26 Å.", "These energies put the crystal 34 meV per atom above its competing phases of other formulas, so it is taken as level with them, which narrows the chemical potentials' range or fixes them.", "At a charge of 0 the defect can capture a hole from the valence-band top, which frees 1.83 eV. The atoms then move, by 1.7 amu^½ Å in mass-weighted distance, and give 0.07 eV to phonons, so the emission peaks at 1.76 eV. Of that relaxation, 0.02 eV is the correction for the cell's size, mostly for the ions' polarisation beyond it. The motion and its forces are only those within the cell. They relax too little within the cell for the phonons' energy to be told from noise, but by a classical estimate the band is 0.15 eV wide at half its height at 300 K. As it came, that energy is 29 meV, for a Huang–Rhys factor of 2.6, which is only for information. The two states' parabolas cross 10.4 eV up, which is the classical barrier to capture without light. Any error in HSE06's gap passes into these energies. This isn't the light of a transition within Ag's own d or f shells, which wasn't calculated. With so little relaxation the barrier can't be told from noise either. In our tests in GaN, this method's emission peaks were 0.15 to 0.9 eV too low.", "The energy at a charge of −1 turns on whether one of its orbitals shifts with a band edge from r²SCAN to HSE06, so neither that nor its levels are settled. Whether a charge more negative than 0 is stable isn't known, since that turns on an energy that this method can't give.", "These numbers aren't settled, and are only for information. With the Fermi level at the valence-band top, the formation energy came out at 4.12 eV at a charge of −1. Counted from the valence-band top, the runs put the level (0/−1) at 2.49 eV.", "With the Fermi level less than 0.20 eV above the valence-band top its energy is below zero, so it would form until it had pushed the Fermi level back.", "Each charge's spin was chosen at a k-point that splits degenerate levels, and in PBEsol unless another came close there, so a higher one may be the true one. Only its likeliest places were calculated, so a lower one may have been missed. Only the nearest neighbours are listed, so longer bonds may be left out. HSE06 often makes so wide a gap too narrow, by a few tenths of an eV or, in the widest, by over 2 eV, so levels may lie further from one edge or both than is given, and one just inside the true gap may be missed. The edges' error also passes into the formation energies of charged states, and of those with a shallow or localised carrier."], "on_the_method": {"known_error": "This sort of defect wasn't checked systematically, but donors' levels deeper than 0.1 eV were 0.4 eV from measured ones on average, and anion vacancies' 0.6 eV; formation energies were 0.5 eV off for Schottky and Frenkel pairs, nearly all in halides, and a like calculation of neutral oxygen vacancies was 0.8 eV off."}}, "run_times": {"this_property": ["Our DFT code, r²SCAN single point, 2 runs (8 atoms): 7 s (54 k-points) and 8 s (256 k-points) on 4 vCPUs (AMD EPYC).", "Our DFT code, r²SCAN single point with band energies, 3 runs (8 atoms, 54 k-points): from 7 s (bands at 6 k-points) to 11 s (bands at 4 k-points) on 4 vCPUs, summing to 26 s.", "Our DFT code, HSE06 single point with band energies (8 atoms, 54 k-points, bands at 2 k-points): 42 s on 16 vCPUs (AMD EPYC).", "Our DFT code, r²SCAN single point with band energies (8 atoms, 5×5×5 k-mesh, bands at 4 k-points): 6 s on 4 vCPUs (AMD EPYC).", "Our DFT code, r²SCAN DFPT Γ-point phonons, permittivity and Born charges with their ground state (8 atoms, 5×5×5 k-mesh, further k-points of its own for the field's response): 24 s on 16 vCPUs (AMD EPYC).", "pydefect, finite-size charge corrections, 12 runs: 2 to 3 s each on 4 vCPUs, summing to 33 s.", "Its runs, timed or not, include those on the perfect crystal, and any on an element, but not those behind its hull of competing phases."]}}